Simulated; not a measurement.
{"formula": "Fr2Pu2O7", "space_group": "C2/m", "property": "magnetic ground state among collinear orders", "method": {"name": "r²SCAN+U (U = 1 eV on Pu)", "program": "dft", "known_error": "Our tests don't give its error for the magnetic order of a compound of Np or Pu, and it can choose the wrong order, or give one to a crystal that really has none."}, "notes": ["The moments are spins alone, and a site's is that within a sphere whose radius is about 0.4 of its atom's shortest bond.", "A label such as O2 counts that element's sites, in the structure's order.", "The values with spin–orbit coupling rest on a further run, with no atom moved and the spins started along c. All the others leave it out. A small change in an actinide's spin doesn't show that the coupling matters little.", "Nearly all the compounds of Fr from which the hull is built are copies of like elements' compounds, so a missing competing phase is likelier than usual.", "The moments on plutonium are the spins alone, without the orbital moment, which opposes the spin and is usually as large or larger. The real moments on plutonium, and their order, may be quite different, or they may vanish.", "With spin–orbit coupling a gap in r²SCAN+U is usually too narrow, so it needn't be nearer the real one than the gap without."], "caution": "Some of these results are doubtful; see the notes after them.", "structure": {"cell": {"a": 14.332, "b": 4.419, "c": 7.592, "beta": 114.28}, "sites": [["Fr", "4i", 0.405, 0, 0.6172], ["Pu", "4i", 0.1508, 0, 0.9917], ["O", "2a", 0, 0, 0], ["O", "4i", 0.093, 0, 0.7303], ["O", "4i", 0.2066, 0, 0.2528], ["O", "4i", 0.3124, 0, 0.0027]], "relaxed_in": "r²SCAN+U (U = 1 eV on Pu)", "starting_structure": "a guess, made by putting other elements into another crystal's structure, with its cell estimated from like compounds, by learned potentials and a fit to DFT's volumes"}, "values": {"magnetic_order": "antiferromagnetic", "kind_of_order_is_decided_in_this_method": true, "net_moment_μB_per_formula_unit": 0.0, "site_moments_μB": {"Pu": [1.75, -1.75], "O2": [0.11, -0.11], "O3": [0.11, -0.11], "O4": [0.06, -0.06]}, "with_spin_orbit": {"sizes_of_spin_moments_μB": {"Pu": 1.63}}, "without_it_on_the_same_k_points": {"sizes_of_spin_moments_μB": {"Pu": 1.75}}, "list_of_orders": [{"order": "the ground state's order (spins opposed in none of the Pu–Pu pairs at 3.56 Å, all at 4.38 Å, none at 4.42 Å, all at 6.92 Å and none at 7.36 Å)", "energy_meV_per_magnetic_atom": -2.6}, {"order": "spins opposed in none of the Pu–Pu pairs at 3.56 Å, all at 4.38 Å, none at 4.42 Å, none at 6.92 Å and all at 7.36 Å", "energy_meV_per_magnetic_atom": -2.6}, {"order": "spins opposed in none of the Pu–Pu pairs at 3.56 Å, none at 4.38 Å, none at 4.42 Å, all at 6.92 Å and all at 7.36 Å", "energy_meV_per_magnetic_atom": 0.0}, {"order": "parallel spins", "energy_meV_per_magnetic_atom": 0}, {"order": "spins opposed in half of the Pu–Pu pairs at 3.56 Å, all at 4.38 Å, all at 4.42 Å, all at 6.92 Å and all at 7.36 Å", "energy_meV_per_magnetic_atom": 8.7}]}, "ground_state": {"method": "r²SCAN+U", "program": "dft", "energy_above_hull_meV_per_atom": 0}, "notes_on_the_results": {"notes": ["By their coarse meshes of k-points, the list's energies can be several meV off.", "Spins are parallel out to 3.56 Å, and opposed in all of the Pu–Pu pairs at 4.38 Å and in none at 4.42 Å. The spins form (100) layers 2.6 to 3.9 Å apart, two up and two down. The pairs that O bridges at over 140° are Pu–O–Pu at 4.38 Å (180°), all opposed; and Pu–O–Pu at 4.42 Å (154°), all parallel.", "This is the lowest state found from 17 collinear starts. The list's distances and energies, per Pu, are from rougher runs with fewer k-points, on the structure relaxed from parallel spins. With the two compared states relaxed and with the full k-points, this state lies 2.6 meV per Pu below parallel spins. The list leaves out further states, from +8.8 up.", "An order of the f orbitals strains the crystal by up to 0.4% and shifts atoms by up to 0.03 Å, which is averaged out in the structure that is given.", "The electrons with a U may settle in several states, and this is the lowest that a search found in this cell. The orbitals with a U have less symmetry than the starting structure, and the atoms were free to follow. A run that starts from free atoms' orbitals, with high parallel spins, ends instead in a metal. Before DFT's relaxation, which may have begun from a structure that a learned potential had relaxed, that lies 31 meV per atom above the lowest state that a search of the orbitals finds."]}}